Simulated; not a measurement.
{"formula": "Y2Cr2Ni15", "space_group": "R-3m", "property": "Bader charges", "method": {"name": "r²SCAN, with Bader's analysis of the density", "program": "our DFT code", "known_error": "In our tests on over 100 crystals, our DFT code's and VASP's mean charges of an element differed by 0.01 e in the median, and by about 0.3 e at most, in perchlorates, where our DFT code's match a calculation with all the electrons."}, "notes": ["Sites are numbered by element in the order of the structure's list, and are given only where an element's atoms differ by 0.05 e or more.", "A Bader charge is not an oxidation state: in a salt it's usually smaller, and in an alloy it also counts how the atoms share the space.", "Our own script averages the atoms' charges, and gives any maximum of the density on a bond between two like atoms of a non-metal or metalloid to those atoms.", "Electrons between the atoms, as in an electride, count as an atom's unless the density has a maximum there.", "The remaining notes are on the crystal's structure and ground state.", "r²SCAN puts the magnetic metals Cr, Fe and Co too low in energy beside many of their compounds, so one that has been made can seem unstable, most of all where that element is among its competing phases.", "r²SCAN can give a metal moments that are too large, or that the real one lacks, and can choose the wrong order."], "caution": "The crystal's structure or ground state is in some doubt; see the notes after the results.", "values": {"mean_charges_e": {"Y": 1.74, "Cr": 0.67, "Ni": -0.32}, "charges_of_unlike_sites_e": {"Ni1": -0.35, "Ni2": -0.27, "Ni3": -0.36}, "mean_basin_volumes_Å3": {"Y": 14.0, "Cr": 10.8, "Ni": 12.5}}, "structure": {"cell": {"a": 8.25, "c": 12.069}, "sites": [["Y", "6c", 0, 0, 0.3436], ["Cr", "6c", 0, 0, 0.0904], ["Ni", "9d", 0.5, 0, 0.5], ["Ni", "18f", 0.301, 0, 0], ["Ni", "18h", 0.1664, 0.8336, 0.1761]], "relaxed_in": "r²SCAN", "starting_structure": "a calculated one from the Alexandria database"}, "ground_state": {"method": "r²SCAN", "program": "our DFT code", "energy_above_hull_meV_per_atom": 21, "magnetic_order": "ferrimagnetic"}, "notes_on_the_results": {"notes": ["The remaining notes are on the crystal's structure and ground state.", "In its magnetic order, a distortion shifts atoms by up to 0.01 Å, which is averaged out in the structure that is given."]}, "run_times": {"this_property": ["Our DFT code, r²SCAN single point with Bader charges (19 atoms, 432 k-points, spin-polarised): 5.7 min on 16 vCPUs (Intel Xeon)."]}}